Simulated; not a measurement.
{"formula": "LaBr3", "space_group": "P6_3/m", "property": "an insulator's quasiparticle gap, as photoemission measures it", "method": {"name": "G₀W₀, starting from the crystal as relaxed in r²SCAN+rVV10", "program": "dft", "settings": {"start": "PBE"}, "as_run": ["G₀W₀ from PBE, by the DFT code, on the structure that r²SCAN+rVV10 relaxed in the DFT code, with the screening's full dependence on frequency and without spin–orbit coupling or phonons. G₀W₀'s gap includes the effect of the self-energy's off-diagonal terms."], "by_quantity": ["band gap, least direct gap: G₀W₀ from PBE"], "in_general": "One step of many-body perturbation theory corrects a starting functional's band edges for screened exchange and correlation. Excitons, phonons and spin–orbit coupling, which usually lower absorption edges, are left out. Started from r²SCAN it averaged 0.1 eV above 24 simple solids' measured gaps, and started from HSE06 0.3, scattering by 0.2. Those tests extrapolated the basis, where this calculation takes the DFT code's correction for it, and their errors needn't hold where compact d or f levels form a band edge. None of these tests had the self-energy's off-diagonal terms. The DFT code calculates the quasiparticle levels. Our own scripts extrapolate them in k-points, apply the DFT code's correction for the incomplete basis and the effect of its off-diagonal terms, interpolate the corrections onto the crystal's denser bands, and for heavy atoms may estimate spin–orbit coupling from its effect in r²SCAN.", "caveats": ["One step of GW depends on its start. From PBE it usually leaves gaps too narrow, most with shallow filled d levels, or where it more than doubles PBE's gap."]}, "caution": "Some of these results are doubtful; see the notes after them.", "values": {"band_gap_by_G₀W₀_from_PBE_in_eV": 5.42, "least_direct_gap_by_G₀W₀_from_PBE_in_eV": 5.42, "excess_of_the_least_direct_gap_over_the_band_gap_by_G₀W₀_from_PBE_in_eV": 0}, "structure": {"cell": {"a": 7.964, "c": 4.509}, "sites": [["La", "2c", "1/3", "2/3", 0.25], ["Br", "6h", 0.3841, 0.086, 0.25]], "relaxed_in": "r²SCAN+rVV10", "starting_structure": "a measured one from the Crystallography Open Database"}, "notes_on_the_results": {"notes": ["G₀W₀ from PBE, by the DFT code, on the structure that r²SCAN+rVV10 relaxed in the DFT code, with the screening's full dependence on frequency and without spin–orbit coupling or phonons. G₀W₀'s gap includes the effect of the self-energy's off-diagonal terms.", "Band gap by G₀W₀: 5.42 eV, direct, at Γ. Other k-points, in another valley or along a flat band, lie so near an edge in energy that whether the gap is direct is too close to tell. Taken at face value, the valence band is 0.03 eV lower at M than at Γ.", "The off-diagonal terms bring another state to the conduction bottom.", "Convergence: 36 k-points, with the screening and the empty bands cut off at 100 eV, give an unconverged 5.83 eV between the two states that form the edges once the basis is corrected, but before the bands mix. Extrapolating the mesh, from 16 and 36 points, changes that by 0.00 eV. The DFT code's own correction for the incomplete basis, taken from two further runs on that finer mesh, one without it and one with it and with the program's own choice of bands and screening cutoff, changes it by +0.13 eV. The self-energy's off-diagonal terms, which let the bands mix, are from one more run on that mesh, with more bands, and change the gap by −0.54 eV. The numerical error is about ±0.26 eV, mostly from the basis. That error's share from the basis isn't measured for this crystal, but is taken as 40% of the correction, and at least 0.25 eV. That of the mixing is taken as 1% of the gap.", "PBE can mix the empty f levels of La with the d levels, which the off-diagonal terms can undo. Any remark on the bands' order is for the states before they mix. The compact f levels of La converge very slowly with the basis in GW, so where they form a band edge, the gap rests on the DFT code's correction for that basis, and may be off by a few tenths of an eV. Spin–orbit coupling narrows r²SCAN's gap by 0.22 eV.", "The self-energy's off-diagonal terms, which G₀W₀ usually leaves out, are included here. They change its band gap by −0.54 eV, and that figure may be off by an amount that isn't measured for this crystal."], "on_the_method": {"caveats": ["PBE can mix the empty f levels of La with the d levels, which the off-diagonal terms can undo. Any remark on the bands' order is for the states before they mix. The compact f levels of La converge very slowly with the basis in GW, so where they form a band edge, the gap rests on the DFT code's correction for that basis, and may be off by a few tenths of an eV.", "The self-energy's off-diagonal terms, which G₀W₀ usually leaves out, are included here. They change its band gap by −0.54 eV, and that figure may be off by an amount that isn't measured for this crystal.", "The numerical error is about ±0.26 eV, mostly from the basis. That error's share from the basis isn't measured for this crystal, but is taken as 40% of the correction, and at least 0.25 eV. That of the mixing is taken as 1% of the gap."], "uncertainty_of_the_calculation": {"band gap": "0.26 eV"}}}, "run_times": {"this_calculation": ["G₀W₀@PBE quasiparticle energies with their ground state, 2 runs (8 atoms, 594 bands, 100 eV screening cutoff): 6.7 min (16 k-points) and 8.3 min (36 k-points) on 4 vCPUs.", "G₀W₀@PBE quasiparticle energies without the basis correction, with their ground state (8 atoms, 36 k-points, 594 bands, 100 eV screening cutoff): 80 s on 4 vCPUs (Intel Xeon).", "G₀W₀@PBE quasiparticle energies with the basis correction, with their ground state (8 atoms, 36 k-points, 374 bands, 100 eV screening cutoff): 81 s on 4 vCPUs (Intel Xeon).", "G₀W₀@PBE quasiparticle energies with the basis correction and off-diagonal terms, with their ground state (8 atoms, 36 k-points, 423 bands, 100 eV screening cutoff): 8.1 min on 4 vCPUs (Intel Xeon).", "r²SCAN+rVV10 single point with band energies (8 atoms, 45 k-points, bands at 8 k-points): 6 s on 4 vCPUs (Intel Xeon).", "r²SCAN single point, 2 runs (8 atoms): 11 s (200 k-points) and 13 s (45 k-points) on 4 vCPUs (Intel Xeon).", "r²SCAN single point with band energies, 3 runs (8 atoms, 45 k-points): from 4 s (bands at 1 k-point) to 22 s (bands at 57 k-points) on 4 vCPUs (Intel Xeon), summing to 32 s.", "r²SCAN+SOC single point with band energies (8 atoms, 45 k-points, with a search for the band edges over many further k-points): 7 s on 16 vCPUs (AMD EPYC).", "Together these used 1.8 vCPU-hours."]}}